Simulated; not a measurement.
{"formula": "Sc2Fe3Pt", "space_group": "P6_3/mmc", "property": "magnetocrystalline anisotropy and orbital moments", "method": {"name": "r²SCAN with spin–orbit coupling, in the projected form, by second variation, summed by tetrahedra, without the spins' canting", "program": "dft", "known_error": "On 20 ferromagnetic metals in our tests, given their measured structures and orders, it had the measured easy direction for 16 and the anisotropy constant within a factor of two for 10, but another order can reverse its sign. r²SCAN has no unique form for spins that can tilt. On 60 random magnets with small cells, in the DFT code but with smearing, older PAW data and coarser k-meshes, the spin–orbit part in its multicollinear form, which we trust less, differed from the projected form's by a median of 21%, and had the other sign for 6."}, "notes": ["The anisotropy field is 2K/M, the magnetic hardness is √(K/μ₀M²), and the bound on the energy product is for a coercivity as large as that field.", "With so heavy an element, second variation can be a third off a self-consistent result.", "The anisotropy is for 0 K, and includes the dipolar energy. We haven't tested the orbital moments against measurements.", "The remaining notes are on the crystal's structure and ground state.", "r²SCAN puts the magnetic metals Cr, Fe and Co too low in energy beside many of their compounds, so one that has been made can seem unstable, most of all where that element is among its competing phases.", "r²SCAN can give a metal moments that are too large, or that the real one lacks, and can choose the wrong order."], "structure": {"cell": {"a": 5.004, "c": 8.543}, "sites": [["Sc", "4f", "1/3", "2/3", 0.0631], ["Fe", "6h", 0.8278, 0.6556, 0.25], ["Pt", "2a", 0, 0, 0]], "relaxed_in": "r²SCAN", "starting_structure": "a calculated one from the Alexandria database"}, "values": {"anisotropy_constant_MJ_per_m3": 11.2, "anisotropy_energy_meV_per_magnetic_atom": 2.2, "easy_axis": "c", "direction_is_clear_of_the_k_point_error": true, "anisotropy_field_T": 34, "magnetic_hardness_parameter": 4.54, "bound_on_the_energy_product_kJ_per_m3": 135, "spin_magnetisation_T": 0.83, "orbital_moments_μB": {"spins along c": {"Sc": -0.041, "Fe": 0.061, "Pt": 0.085}, "spins along a": {"Sc": -0.013, "Fe": 0.074, "Pt": 0.076}}}, "ground_state": {"method": "r²SCAN", "program": "dft", "energy_above_hull_meV_per_atom": 47, "magnetic_order": "ferrimagnetic"}, "notes_on_the_results": {"notes": ["Spin–orbit coupling is added to the collinear state by second variation. In r²SCAN the spin moments within atomic spheres are Sc −0.52, Fe 2.76, Pt 0.33 μB. The magnetic atoms are taken to be those of Fe.", "The easy axis is c. Spins at right angles to it, along a, cost 2.15 meV per magnetic atom more, so K = 11.17 MJ/m³, to within about 0.23 from the k-points and how they are summed.", "In meV per magnetic atom, the energy along a less that along c is made of +2.13 from spin–orbit coupling in second variation with smearing, +0.09 from removing the smearing and −0.07 from the dipolar fields between the atoms (without a sample's shape). Half the change in each element's spin–orbit energy is Sc −0.01, Fe −0.17, Pt +2.08. That splits what two elements cause together equally between them, and would add up to the first part if second order were exact.", "Orbital moments are means over a site's atoms, projected on orthogonalised (Löwdin) atomic orbitals, in second variation, and positive where parallel to the atom's spin.", "The dipolar part is summed over the spin density of the run without spin–orbit coupling. It leaves out each atom's field on itself, taking an atom to be all the points that lie nearest to it.", "In its projected form, r²SCAN sees the spin density only along the direction that is being tested, so a tilt of the spins away from that direction has no exchange field. Symmetry lets the spins cant when they lie along some of these directions. The projected form leaves out the energy of that canting, which can exceed the whole anisotropy, and reverse its sign.", "The finest k-mesh has 2,560 points. The directions' energies are summed on it by tetrahedra, which have no smearing but converge more slowly with the k-mesh. The density, the spin and orbital moments and the elements' shares have a Gaussian smearing of 0.1 eV. The PAW data and the cutoff, of 627 eV, are the defaults of the DFT code."]}, "run_times": {"this_property": ["r²SCAN single point (12 atoms, 320 k-points, spin-polarised): 65 s on 4 vCPUs (Intel Xeon).", "NumPy and SciPy, dipolar sum over the spin density: 12 s on 4 vCPUs (Intel Xeon).", "r²SCAN single point with force-theorem magnetic anisotropy, continued from the converged state (12 atoms, 320 k-points, 2,560-point k-mesh for the non-self-consistent bands, spin-polarised): 9.6 min on 4 vCPUs (Intel Xeon).", "Together these used 43 vCPU-minutes."]}}